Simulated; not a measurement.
{"formula": "Au2SeS", "space_group": "Cm", "property": "Seebeck coefficient against doping and temperature", "of": {"carriers": "holes"}, "method": {"name": "Boltzmann equation at a constant relaxation time, on HSE06's bands with spin–orbit coupling, as our own script fitted them to its levels and r²SCAN's", "program": "The DFT code and BoltzTraP2 26.3.1", "known_error": "In our tests on 16 doped crystals with gaps under 1 eV in r²SCAN, it missed 66 measured coefficients by 20 μV/K in the median, and nine in ten by under 70."}, "notes": ["BoltzTraP2 interpolated the bands from 656 k-points that symmetry leaves distinct, and misses further points near the edges by about 1 meV.", "The undoped values hang on the gap, and the coefficient above all on the assumption that electrons and holes have the same relaxation time. At 300 K they hold only for a perfect crystal, since a real one's defects can outnumber so few carriers. At 300 K the coefficient can be tens of μV/K off, since the sums count no state over 18 kT from the Fermi level.", "Each mass is that of one parabolic band with as many holes and the same conductivity or Seebeck coefficient. Those are of the holes alone, and count the undoped crystal's own among them.", "The values without an axis are for grains of all orientations side by side. In so low a symmetry the axes are the conductivity's principal ones, which are found anew at each doping and temperature.", "While one sign of carrier conducts, the coefficient depends on how the relaxation time changes with energy, and not on its length. The second set of values has scattering in proportion to the density of states, which in doped crystals missed measurements by more, nearly always falling short, and sometimes had the wrong sign.", "The highest power factor is sought among the dopings of 10¹⁷ to 10²¹ per cm³ that give the coefficient the carriers' own sign, and leave the Fermi level within 0.5 eV of the gap.", "Doping only moves the Fermi level in the static crystal's bands, which is crude at 10²¹ per cm³. Phonon drag and polarons are left out, and whether the crystal can be so doped or so heated isn't calculated."], "caution": "Some of these results are doubtful; see the notes after them.", "structure": {"cell": {"a": 8.284, "b": 3.59, "c": 6.262, "beta": 104.91}, "sites": [["Au", "2a", 0, 0, 0], ["Au", "2a", 0.4996, 0, 0.4857], ["Se", "2a", 0.1581, 0, 0.7236], ["S", "2a", 0.8529, 0, 0.2667]], "relaxed_in": "r²SCAN+rVV10", "starting_structure": "a calculated one from the Open Quantum Materials Database"}, "values": {"net_doping_per_cm3": [1e+18, 1e+19, 1e+20, 1e+21], "seebeck_coefficient_microvolt_per_K": {"300 K": [484, 292, 133, 39], "600 K": [458, 399, 215, 76], "900 K": [-77, 315, 267, 108]}, "seebeck_coefficient_with_scattering_by_density_of_states_microvolt_per_K": {"300 K": [404, 214, 70, 17], "600 K": [290, 317, 146, 36], "900 K": [-223, 148, 195, 56]}, "seebeck_coefficient_by_axis_microvolt_per_K": {"best conducting": {"300 K": [472, 280, 123, 36], "600 K": [463, 387, 206, 71], "900 K": [-65, 319, 258, 100]}, "second": {"300 K": [500, 304, 136, 41], "600 K": [412, 405, 220, 82], "900 K": [-157, 276, 275, 119]}, "third": {"300 K": [515, 327, 168, 40], "600 K": [563, 432, 240, 76], "900 K": [199, 399, 282, 106]}}, "conductivity_over_relaxation_time_1e18_per_ohm_m_s": {"300 K": [0.055, 0.55, 5.2, 42], "600 K": [0.059, 0.5, 4.8, 41], "900 K": [0.4, 0.58, 4.5, 40]}, "conductivity_over_relaxation_time_by_axis_1e18_per_ohm_m_s": {"best conducting": {"300 K": [0.1, 0.99, 8.6, 62], "600 K": [0.096, 0.82, 7.7, 61], "900 K": [0.59, 0.89, 7.0, 57]}, "second": {"300 K": [0.049, 0.49, 5.0, 43], "600 K": [0.059, 0.48, 4.7, 43], "900 K": [0.49, 0.6, 4.6, 42]}, "third": {"300 K": [0.016, 0.16, 1.9, 22], "600 K": [0.022, 0.2, 2.1, 21], "900 K": [0.12, 0.24, 2.1, 20]}}, "undoped_seebeck_coefficient_microvolt_per_K": {"300 K": -338, "600 K": -196, "900 K": -146}, "undoped_seebeck_coefficient_with_scattering_by_density_of_states_microvolt_per_K": {"300 K": -571, "600 K": -343, "900 K": -260}, "undoped_seebeck_coefficient_by_axis_microvolt_per_K": {"best conducting": {"300 K": -238, "600 K": -169, "900 K": -135}, "second": {"300 K": -551, "600 K": -300, "900 K": -217}, "third": {"300 K": 262, "600 K": 189, "900 K": 137}}, "undoped_conductivity_over_relaxation_time_1e18_per_ohm_m_s": {"300 K": 5.8e-05, "600 K": 0.037, "900 K": 0.42}, "undoped_conductivity_over_relaxation_time_by_axis_1e18_per_ohm_m_s": {"best conducting": {"300 K": 9.4e-05, "600 K": 0.056, "900 K": 0.61}, "second": {"300 K": 7.1e-05, "600 K": 0.046, "900 K": 0.52}, "third": {"300 K": 9.5e-06, "600 K": 0.0084, "900 K": 0.11}}, "undoped_carriers_of_each_sign_per_cm3": {"300 K": 360000000000000.0, "600 K": 2.4e+17, "900 K": 2.9e+18}, "fermi_level_below_the_valence_band_top_eV": {"300 K": [-0.07, -0.01, 0.08, 0.29], "600 K": [-0.21, -0.1, 0.04, 0.28], "900 K": [-0.29, -0.2, -0.01, 0.26]}, "conductivity_mass_in_electron_masses": {"300 K": [0.51, 0.51, 0.54, 0.67], "600 K": [0.56, 0.56, 0.58, 0.68], "900 K": [0.61, 0.61, 0.62, 0.71]}, "seebeck_mass_in_electron_masses": {"300 K": [0.93, 0.95, 1.1, 1.3], "600 K": [1.1, 1.1, 1.2, 1.3], "900 K": [1.2, 1.2, 1.2, 1.3]}, "highest_power_factor_over_relaxation_time_1e10_W_per_m_K2_s": {"300 K": 9.4, "600 K": 27, "900 K": 48}, "doping_at_that_power_factor_per_cm3": {"300 K": 2e+20, "600 K": 4e+20, "900 K": 6e+20}, "seebeck_coefficient_at_that_power_factor_microvolt_per_K": {"300 K": 105, "600 K": 130, "900 K": 140}, "gap_of_these_bands_eV": 0.55}, "ground_state": {"method": "r²SCAN+rVV10", "program": "dft", "energy_above_hull_meV_per_atom": 4, "magnetic_order": "none"}, "notes_on_the_results": {"notes": ["The bands are r²SCAN's, corrected by a fit to HSE06's own levels at 71 k-points. Near the edges the fit misses a point that is left out of it by about 4 meV, on average.", "The bands have a gap of 0.55 eV, against a gap of 0.23 eV in r²SCAN with spin–orbit coupling.", "Within 0.3 eV of their top, the valence bands have maxima at a point near k = (0.85, 0, −0.38) (2 valleys, in one spin–orbit branch), at the zone-boundary point k = (1, 0, −0.5) (one valley, in one spin–orbit branch, 0.03 eV lower) and at the zone-boundary point k = (0, 0, 0.5) (one valley, 0.08 eV lower). Here k is in the reciprocal axes of the conventional cell. Valleys with a barrier of under 15 meV between them count as one. Where the coupling parts the spins, a valley that is named for a point may lie beside it.", "The undoped crystal's own electrons and holes change the coefficient by 10 μV/K or more up to 10¹⁸ per cm³ at 600 K and up to 10¹⁹ at 900 K, and the second set's often at heavier doping and lower temperature too. Those values, of which some even have their sign reversed, hang on the gap, and on giving electrons and holes the same relaxation time.", "The remaining notes are on the crystal's structure and ground state.", "In r²SCAN+rVV10, a gap as narrow as this crystal's is often half the real one, or less."]}, "run_times": {"this_property": ["r²SCAN single point, 2 runs (4 atoms): 9 s (98 k-points) and 44 s (450 k-points) on 4 vCPUs (AMD EPYC).", "r²SCAN single point with band energies, 4 runs (4 atoms, 240 k-points): from 9 s (bands at 15 k-points) to 26 s (bands at 371 k-points) on 4 vCPUs (AMD EPYC), summing to 58 s.", "r²SCAN+SOC single point with band energies, 5 runs (4 atoms, 200 k-points): from 11 s (bands at 132 k-points) to 16 s (bands at 150 k-points) on 16 vCPUs (AMD EPYC), summing to 65 s.", "r²SCAN+SOC single point with band energies, 3 runs (4 atoms, 200 k-points): from 28 s (bands at 25 k-points) to 45 s (bands at 22 k-points) on 4 vCPUs (Intel Xeon), summing to 1.9 min.", "Gaussian-process model of a hybrid's correction to the bands, 3 runs: 1 s each on 4 vCPUs (AMD EPYC), summing to 3 s.", "HSE06+SOC single point with band energies, 2 runs (4 atoms, 72 k-points, light settings): 44 s (bands at 20 k-points) and 71 s (bands at 26 k-points) on 16 vCPUs.", "BoltzTraP2, band interpolation and Boltzmann transport (4 atoms, 6 bands, 656 irreducible k-points): 12 s on 4 vCPUs (AMD EPYC).", "BoltzTraP2, band interpolation and search for valleys (4 atoms, 6 bands, 656 irreducible k-points): 9 s on 4 vCPUs (AMD EPYC).", "Together these used 65 vCPU-minutes."]}}